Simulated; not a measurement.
{"formula": "RuO2", "space_group": "Pa-3", "property": "relaxed structure and ground state", "method": {"name": "optB88-vdW", "program": "VASP 6.6.1", "in_general": "The crystal is relaxed with density functional theory in VASP, a plane-wave PAW code, using optB88-vdW, a nonlocal van der Waals functional, with spin. DFT starts from a learned potential's guess (PET-MAD or PET-OMat) where that lies near the starting structure, and from the starting structure too where the guess goes far. A few collinear magnetic orders are tried wherever a moment survives, and the relaxation keeps the starting symmetry unless such an order lowers it. All this is at 0 K, for perfectly ordered crystals, without zero-point energy, spin–orbit coupling or a Hubbard U. VASP gives the energies, forces and stresses, and our own optimiser moves the atoms and the cell, with the stress corrected for the finite cutoff."}, "values": {"volume_Å3_per_atom": 9.64, "density_g_per_cm3": 7.64, "formation_energy_eV_per_atom": -1.225, "band_gap_eV": 0.0, "magnetic_order": "none"}, "structure": {"cell": {"a": 4.872}, "sites": [["Ru", "4a", 0, 0, 0], ["O", "8c", 0.3514, 0.3514, 0.3514]], "relaxed_in": "optB88-vdW", "starting_structure": "a calculated one from the Materials Project", "before_relaxation": {"space_group": "Pa-3", "cell": {"a": 4.842}, "sites": [["Ru", "4a", 0, 0, 0], ["O", "8c", 0.3509, 0.3509, 0.3509]]}}, "notes_on_the_results": {"notes": ["Relaxed RuO₂: space group Pa-3, 12 atoms in the primitive cell, 9.64 Å³ per atom, 7.64 g/cm³", "Neighbours: Ru has 6 O at 1.99 Å [RuO₆ octahedron, angles 82 to 98°]. O has 3 Ru at 1.99 Å. The shortest Ru–Ru distance is 3.45 Å.", "Formation energy: −1.225 eV per atom, from hcp Ru (space group P6_3/mmc) and O₂ molecules.", "Magnetism: no moments. No lower state came from starting with parallel or opposed spins.", "Band gap (optB88-vdW): none, so it is a metal. The density of states at the Fermi level, averaged over about 0.1 eV, is 0.48 per eV per atom."]}, "run_times": {"this_calculation": ["VASP, optB88-vdW single point, 6 runs (12 atoms): from 27 s (128 k-points, light settings) to 2.2 min (54 k-points, spin-polarised, light settings) on 16 vCPUs, summing to 6.5 min.", "VASP, optB88-vdW single point, 3 runs (24 atoms, spin-polarised, light settings): from 2.2 min (4×4×4 k-mesh) to 5.5 min (64 k-points) on 32 vCPUs (Intel Xeon), summing to 11 min.", "The learned potential PET-OMat, finite-difference Hessian to precondition DFT's relaxation (12 atoms): 10 s on 4 vCPUs (Intel Xeon).", "VASP, optB88-vdW relaxation (12 atoms, 250 k-points, 3 steps): 3.2 min on 16 vCPUs (AMD EPYC).", "VASP, optB88-vdW single point with band energies (12 atoms, 432 k-points, bands at 69 k-points): 99 s on 16 vCPUs (Intel Xeon).", "Together these used 8.6 vCPU-hours."]}}